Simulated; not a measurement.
{"step": "BO* → B* + O*", "face": "Al₃Sc(111)", "about": "Part of a survey of atoms and small clusters of C, B, Si and P, some with N or O, which a precursor or co-reactant might leave in the thermal atomic layer deposition of Al3Sc on itself. The slab was cut from the crystal at rev-vdW-DF2's lattice (a = 4.094 Å), and is 7.3 Å thick, with its lowest 50% of atoms held and Al and Sc outermost. In rev-vdW-DF2 it had the lowest surface energy of 9 endings of 5 low-index faces that aren't polar, each in its smallest cell, at chemical potentials midway between those of the film's equilibria with its two neighbouring solids. In rev-vdW-DF2's tests of this slab with Cl, CO and an adatom, a finer k-mesh than the energies' moved an energy of adsorption by up to 0.03 eV (2.3%), a wider cell (where the site was the same) by 0.04 eV (2.8%), and more held layers by 0.11 eV (7.6%), where the percentages are of those energies' mean size.", "method": "Plane-wave PAW DFT in our DFT code. rev-vdW-DF2 made the structures and vibrations, from starts that learned potentials proposed, and r²SCAN+rVV10, optB88-vdW and RPBE are single points on those structures. optB88-vdW is close kin to rev-vdW-DF2, so their agreement shows little, and RPBE has no dispersion, so it binds large fragments too weakly. A star marks what is adsorbed. Each fragment is alone in its cell on a clean face, where a film that grows is crowded and rough. Energies are electronic, with no zero-point energy unless they say so. The slab is Al48Sc16, with its lowest 32 atoms held, in a cell of 1.16 nm² by 22.5 Å, with a dipole correction. Its k-mesh is 2×2 shifted for structures and 3×3 shifted for energies, which are extrapolated from a Gaussian smearing of 0.2 eV. Each energy had a search for lower electronic states. rev-vdW-DF2's also tested for a magnet, and the other methods have spin only where it found one. Wavenumbers are with the slab held still, so by the reduced mass the stretch of a bond to one of its atoms is too low, by up to about half where that atom is much the lighter. Reactants and products are each at their lowest found, and apart, from runs that aren't among those timed here. Atoms count as bonded within 1.22 times the sum of their covalent radii plus 0.1 Å, and hollows of different stacking aren't told apart.", "search": "The learned potential PET-MAD began 18 scans and 40 guesses with the bonds half made, and refined the lowest, which it also tried at 24 other places. Another learned potential climbed from 32 copies of the lowest tops. DFT tried 2 of the lowest paths, and a lower one may exist. Moves between sites and conformers are taken to be faster than the step. One calculator jumped between all these structures, which is the likely cause of any warning on its trajectory's energy.", "known_errors": ["Against 15 barriers of small molecules on Ru, Rh, Ir and NiAl, derived from measurements (three are those of functionals that match molecular beams, one of them RPBE), the mean absolute error was 0.41 eV (46% of the mean size) in rev-vdW-DF2, 0.50 (55%) in r²SCAN+rVV10, 0.35 (39%) in optB88-vdW and 0.16 (18%) in RPBE. On average rev-vdW-DF2 put the 7 from the gas 0.56 eV (77%) too low, the 5 splittings on the surface 0.29 eV (31%) too low and the 3 recombinations 0.28 eV (22%) too high. In rev-vdW-DF2, 29 differences between them of over 0.2 eV (0.87 on average) were 58% off, and 86% had the right sign. So rev-vdW-DF2 missed our pass mark (0.2 eV and 25%, with differences under 50% off and 85% right in sign). RPBE met it. Trends between faces are barely tested. No measured case had a halogen, a precursor or a large ligand, or was on Mo or a silicide.", "No measured case had B, Si, P, a bare cluster or a C–C scission, and the error in an energy of formation grows with each atom.", "A random 162 steps were searched again on PET-MAD alone, about three times as hard and from another seed. In rev-vdW-DF2 its top was over 0.1 eV lower (about 14% of a typical barrier) in 24, and that much higher in 11. Only 10 of the lower ones were converged saddles that lead to the products, and those were at most 0.5 eV lower.", "As a test of the program alone, VASP made r²SCAN+rVV10 single points on the same structures for 1099 steps of smaller fragments without spin. Its barriers differed from our DFT code's by a mean 0.004 eV (0.6% of their mean size), and by at most 0.03."], "outcome": "The top is a saddle that was converged on DFT's forces, with a negative curvature along its mode. DFT relaxations from its two sides gave the structures before and after it. Those could stop at 0.05 eV/Å, so either may be a shelf and no true minimum.", "top_above_the_reactants_eV": {"rev-vdW-DF2": 0.53, "r²SCAN+rVV10": 0.55, "optB88-vdW": 0.53, "RPBE": 0.8, "range": "0.27 eV, 45% of their mean size (0.02 eV without RPBE)"}, "reaction_energy_eV": {"rev-vdW-DF2": -0.87, "r²SCAN+rVV10": -1.0, "optB88-vdW": -0.91, "RPBE": -0.63, "range": "0.37 eV, 43% of their mean size (0.13 eV without RPBE)", "signs": "agree"}, "rates": {"about": "By transition-state theory, at kT/h over the highest in free energy of the top and the two sides, with no tunnelling, diffusion or count of equivalent paths. Where two fragments meet, a constant is per site, and is to be multiplied by both coverages. The adsorbate's atoms vibrate harmonically on a rigid slab, with imaginary modes and those under 50 cm⁻¹ raised to that, which understates the entropy of what is loosely bound.", "°C": [200, 300, 400], "forward": {"rev-vdW-DF2_zero_point_change_to_the_top_eV": -0.06, "rev-vdW-DF2_prefactor_over_the_top_at_300_°C_per_s": "2.9e+12", "log10_rate_constant_per_s": {"rev-vdW-DF2": [7.4, 8.3, 9.0], "r²SCAN+rVV10": [7.2, 8.1, 8.8], "optB88-vdW": [7.5, 8.4, 9.0], "RPBE": [4.6, 6.0, 7.0], "range": [2.9, 2.4, 2.0], "range_without_RPBE": [0.3, 0.3, 0.2]}}, "backward": {"rev-vdW-DF2_zero_point_change_to_the_top_eV": -0.04, "rev-vdW-DF2_prefactor_over_the_top_at_300_°C_per_s": "1.2e+13", "log10_rate_constant_per_s": {"rev-vdW-DF2": [-1.5, 1.1, 2.9], "r²SCAN+rVV10": [-3.1, -0.2, 1.8], "optB88-vdW": [-1.9, 0.8, 2.6], "RPBE": [-1.8, 0.9, 2.7], "range": [1.6, 1.3, 1.1], "range_without_RPBE": [1.6, 1.3, 1.1]}}}, "in_rev-vdW-DF2": {"apart": {"BO*": "B to 2 Al and 1 Sc; O to 1 Sc", "B*": "B to 5 Al and 3 Sc", "O*": "O to 2 Al and 1 Sc"}, "along_the_path": {"before": {"eV_against_the_top_on_the_structures_mesh": -0.03, "parting_B1–O2_Å": 1.52, "bonded": "B to 3 Al and 3 Sc; O to 2 Al and 1 Sc"}, "top": {"eV_against_the_top_on_the_structures_mesh": 0.0, "parting_B1–O2_Å": 1.77, "bonded": "B to 5 Al and 3 Sc; O to 2 Al and 1 Sc"}, "after": {"eV_against_the_top_on_the_structures_mesh": -1.02, "parting_B1–O2_Å": 2.92, "bonded": "B to 4 Al and 2 Sc; O to 2 Al and 1 Sc"}}, "at_the_top": {"bonds_to_the_slab_Å": {"B1–Al(s)": [2.17, 2.34, 2.36, 2.47, 2.5], "B1–Sc(s)": [2.67, 2.68, 2.92], "O2–Al(s)": [1.88, 1.96], "O2–Sc(s)": [2.12]}, "own_bonds_Å": {"B1–O2": 1.77}, "bader_charge_e": -3.17, "bader_charges_e": {"B1": -1.55, "O2": -1.62}, "work_function_eV": {"clean": 4.43, "with_it": 4.37}, "d_band_centre_of_the_bonded_atoms_when_clean_eV": 1.94, "largest_move_of_a_slab_atom_Å": 1.33, "wavenumbers_cm-1": "85 223 228 357 414 471", "structure_Å": "B1 0.00 0.00 -0.68; O2 0.29 1.11 0.67; Sc(s) 1.86 -0.99 -2.32; Al(s) -1.02 -0.98 -2.55; Al(s) 0.39 1.44 -2.52; Sc(s) 1.91 2.15 -0.19; Sc(s) -0.77 -2.51 -0.18; Al(s) -1.07 2.18 -0.08; Al(s) 1.22 -0.58 1.02; Al(s) -2.40 -0.16 -0.15"}}, "doubts": ["Some of these results are doubtful; see the notes after them."], "notes_on_the_results": {"doubts": ["B* moves an atom of the slab by 1.28 Å, so it doesn't simply lie on the face as that was cut.", "B* has an atom of B sunk below the slab's outer ones, and lies 0.09 eV in rev-vdW-DF2 under its lowest pose without that. Sites under a face weren't sought, so another face's or fragment's may have been missed.", "On a rigid slab the saddle has no imaginary mode, so its lowest one is left out of the rates.", "The top moves an atom of the slab by 1.33 Å, so it doesn't simply lie on the face as that was cut."]}, "run_times": ["a search for a fragment's poses with the learned potential PET-MAD (66 atoms): 107 s on 16 vCPUs (Intel Xeon).", "a search for a step's saddles with the learned potential PET-MAD (66 atoms): 373 s on 16 vCPUs (AMD EPYC).", "rev-vdW-DF2 search for a saddle and its ends in our DFT code, with the learned potential PET-MAD choosing the steps (66 atoms): 494 s on 16 vCPUs (Intel Xeon).", "rev-vdW-DF2 relaxation of a slab in our DFT code (64 atoms): 17 s on 16 vCPUs (AMD EPYC).", "rev-vdW-DF2 single point on a slab in our DFT code, with a search for lower electronic states, 3 runs (64 to 66 atoms): 12 to 137 s each on 16 vCPUs (AMD EPYC).", "r²SCAN+rVV10 single point on a slab in our DFT code, with a search for lower electronic states, 2 runs (64 to 66 atoms): 69 to 156 s each on 16 vCPUs (AMD EPYC, Intel Xeon).", "optB88-vdW single point on a slab in our DFT code, with a search for lower electronic states, 2 runs (64 to 66 atoms): 29 to 42 s each on 16 vCPUs (AMD EPYC).", "RPBE single point on a slab in our DFT code, with a search for lower electronic states, 2 runs (64 to 66 atoms): 25 to 47 s each on 16 vCPUs (AMD EPYC, Intel Xeon).", "searches for saddles and their ends with a learned potential, and not DFT (66 atoms): 19 s on one shared H100.", "rev-vdW-DF2 force constants of an adsorbate by finite differences in our DFT code (66 atoms): 128 s on 16 vCPUs (AMD EPYC)."]}